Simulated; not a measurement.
{"formula": "Li2ZnSnSe4", "space_group": "Pc", "property": "the band gap in LAK, TASK, mTASK or HLE17, semilocal stand-ins for a hybrid", "method": {"name": "a meta-GGA made for gaps, starting from the crystal as relaxed in r²SCAN", "program": "VASP 6.6.1", "settings": {"functional": "LAK"}, "run_in": "LAK", "in_general": "Each meta-GGA is self-consistent on the ground state's structure and magnetic order, without spin–orbit coupling. In our tests against measured gaps, mean errors for s–p semiconductors and wide-gap insulators were: TASK +0.1 and −0.5 eV, mTASK +0.4 and +0.5, LAK −0.2 and −2.4, HLE17 −0.3 and −1.7, and r²SCAN −0.6 and −2.5. All were low for oxides with empty d shells, and TASK averaged −0.7 in oxides and fluorides. VASP gives the levels, and our own scripts find the band edges. Any check in GPAW calls Libxc through a wrapper of our own for LAK and HLE17, and makes some of its PAW files afresh."}, "values": {"band_gap_in_LAK_in_eV": 2.39, "excess_of_the_least_direct_gap_over_the_band_gap_in_LAK_in_eV": 0}, "structure": {"cell": {"a": 6.732, "b": 7.068, "c": 10.738, "beta": 128.78}, "sites": [["Li", "2a", 0, 0.1598, 0], ["Li", "2a", 0.2534, 0.335, 0.755], ["Zn", "2a", 0.7475, 0.3249, 0.2509], ["Sn", "2a", 0.4995, 0.1729, 0.5028], ["Se", "2a", 0.1166, 0.1822, 0.4982], ["Se", "2a", 0.382, 0.3277, 0.2515], ["Se", "2a", 0.6275, 0.1673, 0.0086], ["Se", "2a", 0.8689, 0.3455, 0.7507]], "relaxed_in": "r²SCAN", "starting_structure": "a measured one from the Crystallography Open Database"}, "notes_on_the_results": {"notes": ["Band gap in LAK, by VASP, on the structure that r²SCAN gave: 2.39 eV, direct, at Γ.", "Band gap in r²SCAN itself, by our DFT code in the ground state: 2.07 eV, direct, at Γ."]}, "run_times": {"this_calculation": ["VASP, LAK ground state and band-edge search (16 atoms, 36 k-points): 7.1 min on 16 vCPUs (AMD EPYC)."]}}